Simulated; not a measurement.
{"formula": "CaYNiSe3", "space_group": "C2/m", "property": "band gap", "method": {"name": "HSE06, without phonons or spin–orbit coupling", "program": "dft", "known_error": "In our tests on 44 magnetic insulators of 3d metals, HSE06 missed the measured gap, mostly an edge of absorption, by 0.7 eV on average, and was usually too wide."}, "notes": ["Whether the gap is direct is judged in the zone of the magnetic cell, which is twice as large as the crystal's primitive cell and folds its bands.", "HSE06 can open a false gap in a magnetic chalcogenide, pnictide or intermetallic compound of V, Cr, Fe, Co or Ni that is really a metal, or make a real gap far too wide: in one of our tests three times the measured one.", "The remaining notes are on the crystal's structure and ground state.", "Without a U, r²SCAN can turn an insulating sulfide or selenide with moments into a metal, as r²SCAN did GaV₄S₈ in our tests, though most such metals had no gap in HSE06 either.", "r²SCAN can give a metal moments that are too large, or that the real one lacks, and can choose the wrong order."], "caution": "The crystal's structure or ground state is in some doubt; see the notes after the results.", "structure": {"cell": {"a": 13.192, "b": 3.98, "c": 10.544, "beta": 93.22}, "sites": [["Ca", "4i", 0.244, 0, 0.2668], ["Y", "2a", 0, 0, 0], ["Y", "2c", 0, 0, 0.5], ["Ni", "4i", 0.4814, 0, 0.7525], ["Se", "4i", 0.0876, 0, 0.7535], ["Se", "4i", 0.3592, 0, 0.9139], ["Se", "4i", 0.3596, 0, 0.5697]], "relaxed_in": "r²SCAN", "starting_structure": "a calculated one from the Alexandria database"}, "values": {"band_gap_eV": 1.34, "gap_type": "indirect", "least_direct_gap_eV": 1.42, "sizes_of_the_largest_moments_within_atomic_spheres_μB": {"Ni": 0.93}}, "ground_state": {"method": "r²SCAN", "program": "dft", "energy_above_hull_meV_per_atom": 96, "band_gap_eV": 0.0, "magnetic_order": "antiferromagnetic"}, "notes_on_the_results": {"notes": ["The structure was relaxed as a metal's, since r²SCAN leaves it no gap.", "The remaining notes are on the crystal's structure and ground state.", "The crystal's relaxation began in space group Cmcm with 12 atoms in the primitive cell, and didn't keep that symmetry.", "Against the structure on which the magnetic orders were first compared, the lowest one's relaxation strains the crystal by up to 2.8% and shifts atoms by up to 0.18 Å."]}, "run_times": {"this_property": ["HSE06 single point with band energies, 2 runs (24 atoms, 20 k-points, bands at 5 k-points, spin-polarised): 7.1 to 7.3 min each on 32 vCPUs (Intel Xeon)."]}}